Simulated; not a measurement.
{"formula": "Na3Tl3PuI8", "space_group": "R-3m", "property": "electric field gradients and quadrupole couplings", "method": {"name": "r²SCAN+U (U = 1 eV on Pu)", "program": "dft", "known_error": "In our tests on 74 crystals, none a known magnet or with a U, 83 quadrupole couplings lay typically 10% from the measured ones, but small ones can be far off, and in four salts with nearly degenerate d orbitals Fe's Mössbauer splittings were mostly 1.6 to 3 times too large."}, "notes": ["The gradients are for atoms at rest. Vzz is the tensor's principal value of largest size. A coupling is the size of eQVzz/h, for the isotope's tabulated quadrupole moment Q (Stone, IAEA, INDC(NDS)-0833, 2021). A site's number counts its element's sites in the structure's order.", "Spin–orbit coupling is left out, which can move the gradients at and beside Tl, Pu and I. In our tests it moved some heavy elements' by next to nothing, and Bi's in Bi₂Se₃ by over half.", "We haven't compared a gradient at Tl with measurement, so the known error doesn't cover it.", "The gradients are those of the magnetic state, whose order, uneven filling of the orbitals or slight distortion can give a site a gradient or an asymmetry that the structure's symmetry forbids. Where it makes a site's atoms differ, the largest is given. An NQR line leaves out the hyperfine field of that order, which would split it.", "The remaining notes are on the crystal's structure and ground state.", "The ground state's two gaps alone don't show whether spin–orbit coupling has inverted the bands.", "With spin–orbit coupling a gap in r²SCAN+U is usually too narrow, unless the bands are inverted, so it needn't be nearer the real one than the gap without.", "r²SCAN+U can choose the wrong magnetic order, or give one to a crystal that really has none."], "caution": "Some of these results are doubtful; see the notes after them.", "structure": {"cell": {"a": 9.388, "c": 24.274}, "sites": [["Na", "9d", 0.5, 0, 0.5], ["Tl", "9e", 0.5, 0, 0], ["Pu", "3b", 0, 0, 0.5], ["I", "6c", 0, 0, 0.2407], ["I", "18h", 0.167, 0.833, 0.5746]], "relaxed_in": "r²SCAN+U (U = 1 eV on Pu)", "starting_structure": "a calculated one from the Alexandria database"}, "values": {"sites": {"Na": {"Vzz_1e21_V_per_m2": 0.055, "asymmetry": 0.77, "isotope": "23Na", "quadrupole_coupling_size_MHz": 0.14, "highest_NQR_line_MHz": 0.076}, "Tl": {"Vzz_1e21_V_per_m2": -2.95, "asymmetry": 0.02}, "Pu": {"Vzz_1e21_V_per_m2": null}, "I1": {"Vzz_1e21_V_per_m2": 3.07, "asymmetry": 0.0, "Vzz_axis": "along c", "isotope": "127I", "quadrupole_coupling_size_MHz": 51.1, "highest_NQR_line_MHz": 15.3}, "I2": {"Vzz_1e21_V_per_m2": -3.78, "asymmetry": 0.97, "Vzz_axis": "towards a neighbouring Pu", "isotope": "127I", "quadrupole_coupling_size_MHz": 62.8, "highest_NQR_line_MHz": 16.7}}}, "ground_state": {"method": "r²SCAN+U", "program": "dft", "energy_above_hull_meV_per_atom": 18, "magnetic_order": "ferromagnetic", "kind_of_order_is_decided_in_this_method": false}, "notes_on_the_results": {"notes": ["In 10²¹ V/m², Vzz comes out as +1.78 (asymmetry 0.00) at Pu. That isn't given as a value, since the f shell may be partly filled, and this calculation can't be relied on for which of its orbitals are filled.", "By Löwdin's projections, I1's p orbital along the axis of Vzz holds 1.81 electrons, and the two across it 1.84 each on average; I2's p orbital along the axis of Vzz holds 1.82 electrons, and the two across it 1.80 each on average. These counts move charge from anions to cations, so they compare only between sites with like neighbours, and to about 0.03 electron. In our tests an imbalance of under 0.2 electron followed the gradient poorly.", "Where the asymmetry is near 1, Vzz's sign and axis say little.", "The remaining notes are on the crystal's structure and ground state.", "The ground state's moments on plutonium are the spins alone, without the orbital moments that spin–orbit coupling brings. The real moments on plutonium, and their order, may be quite different, or they may vanish.", "The magnetic order is undecided, since the lowest states are too close to rank with confidence. The spins lie 9.4 Å or more apart and hardly couple, so they would be paramagnetic at all but the lowest temperatures.", "The electrons with a U may settle in several states, and this is the lowest that a search found in this cell."]}, "run_times": {"this_property": ["r²SCAN+U single point with electric field gradients (15 atoms, 4×4×4 k-mesh, spin-polarised): 49 s on 16 vCPUs (Intel Xeon).", "r²SCAN+U single point (15 atoms, 4×4×4 k-mesh, spin-polarised): 62 s on 16 vCPUs (Intel Xeon).", "Together these used 30 vCPU-minutes."]}}